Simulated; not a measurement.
{"formula": "Ca5Bi3F", "space_group": "I4/mcm", "property": "point defect", "of": {"defect": "La on Ca's site", "site": ["Ca", "4c", 0, 0, 0]}, "method": {"name": "r²SCAN+rVV10 supercell at one k-point, searched from several starting structures in PBEsol, corrected for its size, and set against HSE06's band edges", "program": "VASP 6.6.1, with our DFT code for the band edges and the permittivity, and pydefect 0.10.1 for the correction"}, "notes": ["Charges from +1 to −1 were calculated, in a supercell of 72 atoms whose images lie 12.2 Å apart. There, at one mean-value k-point, away from Γ, VASP relaxed eleven defect structures with PBEsol, and then, with r²SCAN+rVV10, the best at each charge that the defect held. A relaxation stops, often at its first step in the second functional, once it is predicted to gain under 4 meV more in the first or 8 meV in the second, and that gain is counted. One that runs out of steps may have up to 50 meV left. The size correction (after Kumagai and Oba) uses a static permittivity of 18 to 25 by axis, from our DFT code's perturbation theory with r²SCAN. That functional gives this crystal a direct gap of only 0.48 eV, so the permittivity is a rough one, from a coarse k-mesh that avoids the points of high symmetry. Of two sites it is on the one that is lowest at a charge of +1, by 0.16 eV in PBEsol. Its other charges were started only there, and on another site its levels may differ.", "F₂ is taken as no richer than at 1000 K and 1 bar, and all else is at 0 K.", "Only the nearest neighbours are listed, so longer bonds may be left out.", "The remaining notes are on the crystal's structure and ground state.", "Without spin–orbit coupling, the gap in r²SCAN+rVV10 of a compound of Pb, Bi or Po can be far wider than the real one, as it is in PbTe and Bi₂Te₃.", "With spin–orbit coupling a gap in r²SCAN+rVV10 is usually too narrow, so it needn't be nearer the real one than the gap without."], "caution": "Some of these results are doubtful; see the notes after them.", "values": {"host_band_gap_eV": 0.42, "stable_charges": [1, 0], "transition_levels": [{"charges": "+1/0", "above_valence_band_eV": 0.42, "below_conduction_band_eV": 0.01, "kind": "shallow donor"}], "formation_energy_with_fermi_level_at_valence_band_top_eV": {"+1": 0.01, "0": 0.42}, "formation_energy_with_fermi_level_in_mid_gap_eV": 0.22, "growth_for_these_energies": {"favours_the_defect": "most", "chemical_potentials_from_elements_at_0_K_eV": {"La": -0.65, "Ca": -0.5}, "in_equilibrium_with": ["solid CaF₂ from the Materials Project", "solid Ca₅Bi₃ from the Materials Project", "solid Ca₃LaBi₃ (structure by analogy)"]}}, "structure": {"cell": {"a": 8.601, "c": 13.937}, "sites": [["Ca", "4c", 0, 0, 0], ["Ca", "16l", 0.1466, 0.6466, 0.1421], ["Bi", "4a", 0, 0, 0.25], ["Bi", "8h", 0.3429, 0.8429, 0], ["F", "4b", 0, 0.5, 0.25]], "relaxed_in": "r²SCAN+rVV10", "starting_structure": "a guess, made by putting other elements into another crystal's structure, and relaxing or resizing it with learned potentials"}, "ground_state": {"method": "r²SCAN+rVV10", "program": "our DFT code", "energy_above_hull_meV_per_atom": 0, "magnetic_order": "none"}, "notes_on_the_results": {"notes": ["Aligned by the mean electrostatic potential, HSE06's valence-band top lies 0.10 eV below r²SCAN+rVV10's, and its conduction-band bottom 0.09 eV below r²SCAN+rVV10's, whose gap is 0.41 eV with the supercell's settings. Spin–orbit coupling is left out, and may narrow that gap by up to about 1 eV. Unless it is said below, a deep level stays put while those edges move, so its depth changes by that edge's shift.", "The level (+1/0) is shallow: no deeper state of its electron was found by a search that began in PBEsol, and a hydrogen-like model with a calculated band mass of 0.18 free-electron masses binds it by under 0.01 eV.", "At a charge of +1, it has 6 Bi at 3.26 to 3.50 Å and 8 Ca at 3.91 Å, where Ca had 6 Bi at 3.24 to 3.48 Å and 8 Ca at 3.84 Å.", "Where La has a partly filled d or f shell, its levels are less sure, since r²SCAN misplaces such a shell. At a charge of −1 the extra electrons spread widely from each of the search's usual starting structures that settled in PBEsol, whose conduction band lies too low. So four distorted starting structures were relaxed again at a k-point where that band lies 0.44 eV higher. None gave a settled structure with those electrons localised in the gap. A DX centre isn't ruled out."], "on_the_method": {"known_error": "Twenty donors' levels were 0.15 eV from measured ones on average, but the seven deeper than 0.1 eV were 0.4 off and the worst 1.4; formation energies were 0.5 eV off for Schottky and Frenkel pairs, nearly all in halides, and a like calculation of neutral oxygen vacancies was 0.8 eV off."}}, "run_times": {"this_property": ["Our DFT code, r²SCAN single point, 2 runs (18 atoms): 12 s (16 k-points) and 19 s (75 k-points) on 4 vCPUs (AMD EPYC).", "Our DFT code, r²SCAN single point with band energies (18 atoms, 75 k-points, bands at 49 k-points): 19 s on 16 vCPUs (AMD EPYC).", "Our DFT code, r²SCAN single point with band energies (18 atoms, 75 k-points, bands at 3 k-points): 18 s on 4 vCPUs (AMD EPYC).", "Our DFT code, HSE06 single point with band energies (18 atoms, 32 k-points, bands at 1 k-point): 2.6 min on 16 vCPUs (AMD EPYC).", "Our DFT code, r²SCAN single point with band energies (18 atoms, 75 k-points, bands at 4 k-points): 16 s on 4 vCPUs (AMD EPYC).", "Our DFT code, r²SCAN DFPT permittivity and Born charges with their ground state (18 atoms, 16 k-points): 2.9 min on 16 vCPUs (AMD EPYC).", "Our DFT code, r²SCAN DFPT Γ-point phonons with their ground state (18 atoms, 16 k-points): 18 min on 16 vCPUs (AMD EPYC).", "pydefect, finite-size charge corrections, 10 runs: 2 s each on 4 vCPUs, summing to 20 s.", "Its runs, timed or not, include those on the perfect crystal, and any on an element, but not those behind its hull of competing phases."]}}